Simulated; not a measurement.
{"material": "monolayer WSSe (S side down) on Zr(0001)", "family": "contacts to monolayer semiconductors", "design": {"channel": "S-down-WSSe", "contact": "Zr", "face": null}, "system": "monolayer WSSe (S side down) on Zr(0001)", "channel": "WSSe (S side down)", "contact": "Zr", "contact_structure": "hcp", "contact_face": "(0001)", "method": "One unstrained sheet on a slab of the contact, relaxed in r²SCAN+rVV10 by our DFT code, with 0.1 eV of Gaussian smearing, from a structure that the learned potential PET-MAD had chosen and relaxed. The free sheet's HSE06 band edges, with spin–orbit shifts from r²SCAN in VASP, are placed by the electrostatic potential at the sheet's innermost atoms. The values are the cells' weighted mean.", "check_against_measurements": {"summary": "Against published spectra of 18 monolayers on clean conductors (such as those of Bruix et al.), hole barriers were 0.20 eV off (root mean square, and 0.64 at worst), and the change from one channel to another 0.13 eV off, while three monolayer transistors' electron barriers (Xing et al. and Liu et al.) were 0.16 to 0.63 eV under the calculated ones. The change from one contact to another is much less sure: in those spectra it was 0.23 eV off, no better than predicting no change (0.20), and in devices, mostly of thicker flakes that were calculated as one sheet, it was 0.34 eV off against 0.42, a gain that rests on one laboratory's series, with only 5 of 14 large calculated changes measured at half their size or more. One more measured contact gave no result, as its relaxation didn't settle. A later comparison, with one spectrum each of MoSSe, WSSe, PtTe₂, phosphorene, arsenene and PbI₂ (such as that of Sakano et al.), was worse: their hole barriers were 0.38 eV off (0.73 for phosphorene), and a change of channel 0.41 eV, against 0.73 for predicting none. Beyond those, only the dichalcogenides of Mo and W, PtSe₂, InSe and GaSe were compared. The other properties, the metallic compounds and most of the other contacts weren't.", "properties": {"electron barrier": {"bar": "missed, with an error of 0.23 eV in a change of contact in spectra, against 0.20 for predicting no change, though it met the bar in devices and, over all the spectra, for a change of channel", "least_change_taken_as_resolved": "0.45 eV"}, "hole barrier": {"bar": "missed, with an error of 0.23 eV in a change of contact in spectra, against 0.20 for predicting no change, though it met the bar in devices and, over all the spectra, for a change of channel", "least_change_taken_as_resolved": "0.45 eV"}}, "failed": {"a barrier's change between two contacts, against spectra": "an error in a change of 0.23 eV, against a bar of 0.40 and 0.20 for predicting no change, though it beat that against devices"}}, "limits": "This is an ideal, clean and static contact to an undoped sheet, unlike a metal that is evaporated straight onto one. The free sheet's edges are moved rigidly, which leaves out the contact's screening of the gap and the mixing of their states. Barriers read from transistors can be far lower. Only pure Fe, Co and Ni have spin, and no charge density wave is looked for, though a contact's free top layer can relax into one. The sheet can shift one thin slab's work function by up to about 0.3 eV.", "notes": ["its edges are moved with the potential at its middle, so once carriers enter a band that lies on one side, the barriers can be off by about 0.3 eV"], "caution": "Some of these results are doubtful; see the notes after them.", "definitions": "The electron barrier is the sheet's conduction edge less the Fermi level, and the hole barrier the Fermi level less its valence edge. The spacing is between the two facing planes of atoms. The work of separation parts the two without letting either relax.", "free_sheet": {"structure": "Janus 2H", "lattice_A": [3.233, 3.233], "ionisation_energy_eV": 5.964, "electron_affinity_eV": 4.034}, "values": {"electron_barrier_eV": 0.695, "hole_barrier_eV": 1.235, "work_function_of_slab_underside_eV": 4.382, "vacuum_level_change_on_adding_sheet_eV": -0.458, "rigid_work_of_separation_J_per_m2": 2.748, "spacing_between_outer_planes_A": 1.806}, "cells": [{"contact_thickness": "4 planes", "contact_strains": [-0.0001, -0.0001], "area_A2": 9.05, "weight": 0.5, "values": {"electron_barrier_eV": 0.694, "hole_barrier_eV": 1.236, "work_function_of_slab_underside_eV": 4.362, "vacuum_level_change_on_adding_sheet_eV": -0.439, "rigid_work_of_separation_J_per_m2": 2.758, "spacing_between_outer_planes_A": 1.802}, "largest_force_eV_per_A": 0.015, "structure_from_learned_potential": {"cell_A": [[3.233, 0.0, 0.0], [-1.616, 2.8, 0.0], [0.0, 0.0, 26.8]], "symbols": ["W", "S", "Se", "Zr", "Zr", "Zr", "Zr"], "positions_A": [[0.025, -0.018, 18.107], [0.026, 1.849, 16.522], [0.028, 1.848, 19.8], [0.024, -0.013, 14.697], [0.0, 1.867, 12.064], [0.0, 0.0, 9.433], [0.0, 1.867, 7.0]]}, "structure_after_dft": {"cell_A": [[3.233, 0.0, 0.0], [-1.616, 2.8, 0.0], [0.0, 0.0, 26.8]], "symbols": ["W", "S", "Se", "Zr", "Zr", "Zr", "Zr"], "positions_A": [[0.012, 0.002, 18.117], [0.011, 1.868, 16.474], [0.012, 1.868, 19.802], [0.011, 0.003, 14.673], [0.0, 1.867, 12.094], [0.0, 0.0, 9.468], [0.0, 1.867, 7.031]]}}, {"contact_thickness": "5 planes", "contact_strains": [-0.0001, -0.0001], "area_A2": 9.05, "weight": 0.5, "values": {"electron_barrier_eV": 0.696, "hole_barrier_eV": 1.234, "work_function_of_slab_underside_eV": 4.402, "vacuum_level_change_on_adding_sheet_eV": -0.477, "rigid_work_of_separation_J_per_m2": 2.738, "spacing_between_outer_planes_A": 1.811}, "largest_force_eV_per_A": 0.014, "structure_from_learned_potential": {"cell_A": [[3.233, 0.0, 0.0], [-1.616, 2.8, 0.0], [0.0, 0.0, 29.393]], "symbols": ["W", "S", "Se", "Zr", "Zr", "Zr", "Zr", "Zr"], "positions_A": [[0.02, -0.021, 20.7], [0.022, 1.846, 19.115], [0.023, 1.845, 22.393], [0.02, -0.015, 17.291], [0.0, 1.867, 14.654], [0.0, 0.0, 12.064], [0.0, 1.867, 9.434], [0.0, 0.0, 7.0]]}, "structure_after_dft": {"cell_A": [[3.233, 0.0, 0.0], [-1.616, 2.8, 0.0], [0.0, 0.0, 29.393]], "symbols": ["W", "S", "Se", "Zr", "Zr", "Zr", "Zr", "Zr"], "positions_A": [[0.009, 0.002, 20.701], [0.009, 1.869, 19.061], [0.009, 1.869, 22.388], [0.008, 0.002, 17.25], [0.0, 1.867, 14.676], [0.0, 0.0, 12.088], [0.0, 1.867, 9.483], [0.0, 0.0, 7.047]]}}], "notes_on_the_results": {"notes": ["the sheet is polar, so its ionisation energy and affinity are those of the side that faces the contact; on the free sheet's far side the vacuum level differs from that side's by −0.71 eV, in r²SCAN", "the sheet is bound by over 2 J/m², so mixed states probably fill its gap, and the barriers only say where the free sheet's edges would lie"]}, "run_times": ["starting structure from the learned potential PET-MAD, 2 runs (7 to 8 atoms): 19 to 21 s each on 16 vCPUs (AMD EPYC).", "r²SCAN+rVV10 relaxation in our DFT code, 2 runs (7 to 8 atoms): 20 to 72 s each on 16 vCPUs (AMD EPYC, Intel Xeon).", "r²SCAN+rVV10 single point in our DFT code, 2 runs (7 to 8 atoms): 19 to 22 s each on 16 vCPUs (AMD EPYC).", "r²SCAN+rVV10 single points on the whole and its two parts in our DFT code, 2 runs (7 to 8 atoms): 20 to 23 s each on 16 vCPUs (AMD EPYC)."]}